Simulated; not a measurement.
{"formula": "PtCu6Ga2", "space_group": "C2/c", "property": "electric field gradients and quadrupole couplings", "method": {"name": "r²SCAN", "program": "dft", "known_error": "These runs use's own PAW data, which differ from the ground state's."}, "notes": ["The gradients are for atoms at rest. Vzz is the tensor's principal value of largest size. A coupling is the size of eQVzz/h, for the isotope's tabulated quadrupole moment Q (Stone, IAEA, INDC(NDS)-0833, 2021). A site's number counts its element's sites in the structure's order.", "Spin–orbit coupling is left out, which can move the gradients at and beside Pt. In our tests it moved some heavy elements' by next to nothing, and Bi's in Bi₂Se₃ by over half.", "We haven't compared a gradient at Pt with measurement, so the known error doesn't cover it."], "caution": "Some of these results are doubtful; see the notes after them.", "structure": {"cell": {"a": 9.525, "b": 8.892, "c": 6.668, "beta": 125.59}, "sites": [["Pt", "4e", 0, 0.177, 0.25], ["Cu", "8f", 0.0446, 0.3686, 0.9675], ["Cu", "8f", 0.1047, 0.0946, 0.6945], ["Cu", "8f", 0.2296, 0.1524, 0.1361], ["Ga", "8f", 0.1864, 0.4088, 0.4331]], "relaxed_in": "r²SCAN", "starting_structure": "a calculated one from the Alexandria database"}, "values": {"sites": {"Pt": {"Vzz_1e21_V_per_m2": -11.4, "asymmetry": 0.64, "Vzz_axis": "at 82° to its shortest bond (to Ga)"}, "Cu1": {"Vzz_1e21_V_per_m2": 1.44, "asymmetry": 0.24, "isotope": "63Cu", "quadrupole_coupling_size_MHz": 7.65, "highest_NQR_line_MHz": 3.86}, "Cu2": {"Vzz_1e21_V_per_m2": 2.31, "asymmetry": 0.35, "isotope": "63Cu", "quadrupole_coupling_size_MHz": 12.3, "highest_NQR_line_MHz": 6.26}, "Cu3": {"Vzz_1e21_V_per_m2": -3.11, "asymmetry": 0.49, "isotope": "63Cu", "quadrupole_coupling_size_MHz": 16.6, "highest_NQR_line_MHz": 8.6}, "Ga": {"Vzz_1e21_V_per_m2": -4.05, "asymmetry": 0.16, "isotope": "69Ga", "quadrupole_coupling_size_MHz": 16.7, "highest_NQR_line_MHz": 8.41}}}, "ground_state": {"method": "r²SCAN", "program": "dft", "energy_above_hull_meV_per_atom": 68, "magnetic_order": "none"}, "notes_on_the_results": {"notes": ["By Löwdin's projections in the DFT code, Pt's d orbitals hold 9.12 electrons, and dxy + dx²−y² − (dxz + dyz)/2 − dz² is −0.09, with z along the axis of Vzz. These counts move charge from anions to cations, so they compare only between sites with like neighbours, and to about 0.03 electron. A positive imbalance makes Vzz more positive, but uneven p orbitals, which aren't counted, often outweigh it.", "The gradient at Pt is what is left of large parts that cancel.", "At Cu1, Cu2, Cu3 and Ga, a coarser mesh of k-points may change the gradient by up to a quarter, or by 0.04 × 10²¹ V/m² where it is small."]}, "run_times": {"this_property": ["r²SCAN single point with electric field gradients (18 atoms, 800 k-points): 78 s on 16 vCPUs (Intel Xeon).", "r²SCAN single point with electric field gradients on a coarser k-mesh as a check (18 atoms, 392 k-points): 3.4 min on 4 vCPUs (Intel Xeon).", "r²SCAN single point (18 atoms, 392 k-points): 66 s on 16 vCPUs (Intel Xeon).", "Together these used 52 vCPU-minutes."]}}